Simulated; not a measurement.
{"formula": "YPt", "space_group": "Pnma", "property": "orbital make-up of the electronic states", "method": {"name": "r²SCAN, with Löwdin's projections of the states", "program": "our DFT code", "known_error": "In our tests on 61 crystals, our DFT code and VASP agreed within 0.05 eV on a centre and 1 point on a share nine times in ten, but another choice of orbitals often changes a share by 10 to 60% of itself, and typically moves a centre by 0.1 eV, or by 0.3 for an early metal's d and 0.7 for a metal's p."}, "notes": ["Our DFT code projects the states on free atoms' orbitals, made orthogonal by Löwdin's method, and our own script averages over energy, so counts and shares are approximate.", "A shell's centre is the mean energy of the middle 80% of its filled states, over all its element's atoms, and its marks are the means around their 10% and 90% points. Its count includes its share of the bonds, so a formally empty shell has one too.", "Energies are from the Fermi level, and states are counted down to −12 eV, or −17 for Y 4d. A shell may have gaps between its marks, so its centre is a mean and needn't be a level. Weight in a distant band can pull a mark far out, and the centre too.", "Densities of states are of both spins, and are converged to about 5%, except beside narrow peaks and in dips. Those at the Fermi level are averaged over about 0.1 eV, so beside a steep edge they take in its tail.", "The rest of the states lies in shells that aren't named, such as most elements' outer s, or in no orbital, as between the atoms. Most metals' empty p shells aren't projected on, so their neighbours' counts and shares take in part of that weight.", "The d shell of Y is wide enough to take in part of the neighbours' states, so its weight in the filled states and at the Fermi level can be too high.", "These states are calculated without spin–orbit coupling, which would split Pt 5d."], "values": {"filled_shells": {"Y 4d": {"electrons_per_atom": 2.0, "centre_eV": -2.74, "lower_mark_eV": -5.0, "upper_mark_eV": -0.3}, "Pt 5d": {"electrons_per_atom": 9.0, "centre_eV": -3.42, "lower_mark_eV": -4.6, "upper_mark_eV": -2.2}}, "states_at_the_fermi_level_per_eV_per_atom": 0.57, "mean_states_per_eV_per_atom_in_ranges_from_the_fermi_level": {"−1.5 to 0 eV": 0.33, "−0.3 to 0 eV": 0.52, "0 to 0.3 eV": 0.59, "0 to 1.5 eV": 0.68}, "shares_at_the_fermi_level_percent": {"Y 4d": 63, "Pt 5d": 10, "the rest": 28}, "states_at_the_fermi_level_per_eV_per_atom_of_its_element": {"Y 4d": 0.71, "Pt 5d": 0.11}}, "structure": {"cell": {"a": 7.08, "b": 4.489, "c": 5.554}, "sites": [["Y", "4c", 0.1823, 0.25, 0.1407], ["Pt", "4c", 0.0433, 0.25, 0.6536]], "relaxed_in": "r²SCAN", "starting_structure": "a calculated one from the Materials Project"}, "ground_state": {"method": "r²SCAN", "program": "our DFT code", "energy_above_hull_meV_per_atom": 0, "magnetic_order": "none"}, "notes_on_the_results": {"notes": ["Within 1.5 eV of the Fermi level the density of states, per eV and atom and averaged over about 0.1 eV, is highest (0.93) at +1.00 eV. It stays above half of that from −0.42 to +1.43 eV. Within 1.5 eV of the Fermi level it is lowest (0.011) at −1.45 eV."]}, "run_times": {"this_property": ["Our DFT code, r²SCAN single point with density of states (8 atoms, 280 k-points, 1,800-point k-mesh for the density of states): 20 s on 16 vCPUs (Intel Xeon)."]}}